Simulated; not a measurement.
{"what": "The least recoil energy that knocks Pt off a surface, as in sputtering and in the ion step of plasma atomic layer etching", "surface": "Pt(111), with a quarter layer of O in fcc hollows (2×2)", "kick": "It's given to the Pt atom, along the outward normal.", "series": "Other records change the material, its ending, the modifier, its coverage, the kicked atoms or the angle.", "method": "Born–Oppenheimer molecular dynamics in plane-wave PAW DFT, with r²SCAN in VASP, a cutoff of 400 eV and no dipole correction. It has a shifted 2×2 mesh, Gaussian smearing of 0.2 eV, whose free energy it follows, and the PAW files O and Pt.", "search": "The kicked atoms are given one common velocity, and the rest start still, at 0 K. Velocity Verlet moves them on VASP's forces, with no thermostat and a time step that keeps each move under about 0.1 Å. As bonds stretch, the electrons are solved again from spin-polarised starts, and a lower state is taken. A trial near the threshold then goes back to about where that state became the lower. The energy that it still gains is added to the outward motion of the kicked atoms and their ligands. A trial ends once the leading atom has turned back, or has come clear, with whatever it carries, by 2.5 Å more than the covalent radii's sum and at least 4 Å, or by 0.8 Å less once it's over the whole slab and pulled by under 0.2 eV/Å. One that does neither in 1.6 ps or 700 steps, or that nears the slab's next image, counts as not leaving. One that is clear counts as leaving if it has energy to spare. That is its kinetic energy along the normal, less the binding that remains and the numerical drift of the total energy, of which a hot molecule, or one with atoms that weren't kicked, is charged only its rise's share. The binding comes from the slab and the fragment calculated apart, each neutral and as it stands. Kicks are tried until one that takes it off and one that doesn't lie within 6%. That assumes that a stronger kick never does less, which can fail where the atom runs into others or can take them with it. Where that seemed likely, a weaker kick was tried too.", "limits": "This is one site and one direction, and counts only the first flight. What leaves is taken to be neutral, and the electrons stay in their lowest state that was found. Their total spin is free to change, which a real flight may be too quick for, and would then cost more. There are no vibrations, which would spread the threshold, and no spin–orbit coupling, which would lower it for a heavy open-shell atom. It isn't the ion energy at which sputtering begins, since an ion passes on only part of its energy, and that has to be turned outwards.", "check_against_measurements": "Three thresholds in r²SCAN were checked against electron-beam damage. A threshold's largest part is the energy to free an atom, which was checked by 24 elements' cohesive energies, without zero-point or spin–orbit terms. In r²SCAN those are a mean of 0.36 eV (6%) off, and the differences between elements 0.51 eV (25%), of which 94% have the right sign. The three thresholds meet the marks that were set beforehand, but those differences miss theirs, of 20%, so a comparison between elemental solids is rough. Pt's own cohesive energy is 5.72 eV, 2.1% under the measured one (Kittel, 2005). Its bonds to other elements weren't checked.", "slab": "Pt₆₄O₄, over 107 Å². The slab was cut from the bulk crystal, with 4 atomic layers. The lowest 2 are held at the bulk's places. Its lattice is r²SCAN+rVV10's, from our DFT code. Its free atoms were relaxed in r²SCAN in VASP, to a largest force of 0.03 eV/Å.", "threshold_in_r²SCAN": {"eV": 8.08, "between_eV": [7.862, 8.294], "found": "as the middle of those two kicks, to within 2.7%", "the_Pt_leaves_just_above_it_as": "Pt", "ratio_to_the_frozen_removal_energy": 1.16}, "the_kicked_atoms": {"about": "In r²SCAN, before the kick. Bonds are judged by distance, up to 1.25 times the covalent radii's sum, but none is counted between a compound's cations, and only one for an H on a non-metal. Bader's charges scatter by about 0.1 e between like atoms.", "kicked_mass_Da": 195.1, "depth_of_the_Pt_under_the_highest_atom_Å": 1.16, "bonds_to_the_rest_Å": {"Pt–Pt": [2.67, 2.67, 2.72, 2.78, 2.78, 2.88, 2.88, 2.89, 2.89], "Pt–O": [2.02]}, "in_the_way": "Going straight, a kicked Pt would pass 1.66 Å from O 64. They're 2.02 Å apart at rest, and their covalent radii sum to 2.02. So it probably has to squeeze past, and the threshold may not be a measure of its bonds alone.", "Bader_charges_e": {"the_kicked_Pt": 0.23, "mean_of_the_atoms_that_hold_it": {"O": -0.7, "Pt": 0.09}}}, "frozen_removal_energy": {"about": "The energy to take the kicked atoms far away with every atom frozen, theirs and the slab's, as single points on the r²SCAN structure. The slab and the free atoms are each neutral, and each the lowest that a few starting spins led to. The other methods start from r²SCAN's electronic states, and only rVV10 has long-range dispersion. Nothing relaxes, so it's more than a desorption energy.", "eV": {"r²SCAN": 6.96, "r²SCAN+rVV10": 7.4, "PBEsol": 7.9, "RPBE": 5.6}, "the_methods": "agree that it costs energy", "spread_eV": 2.3, "spread_%_of_r²SCAN's": 33.0, "moments_in_r²SCAN_μB": {"free Pt": 2, "the slab that is left": 0.0}}, "trials_in_r²SCAN": [{"kick_eV": 6.683, "outcome": "the Pt turned back", "after_fs": 617, "steps_calculated": 219, "highest_rise_Å": 3.94, "gained_by_changes_of_spin_state_eV": 0.04, "drift_of_the_total_energy_%_of_the_kick": -0.1}, {"kick_eV": 7.862, "outcome": "the Pt turned back", "after_fs": 410, "steps_calculated": 142, "highest_rise_Å": 4.1, "gained_by_changes_of_spin_state_eV": 0.04, "drift_of_the_total_energy_%_of_the_kick": 0.4}, {"kick_eV": 8.294, "outcome": "Pt leaves", "after_fs": 332, "steps_calculated": 112, "highest_rise_Å": 4.64, "kinetic_energy_along_the_normal_eV": 0.34, "binding_that_remains_eV": 0.12, "spare_eV": 0.23, "gained_by_changes_of_spin_state_eV": 0.01, "drift_of_the_total_energy_%_of_the_kick": -0.2}, {"kick_eV": 10.05, "outcome": "PtO leaves", "after_fs": 230, "steps_calculated": 83, "highest_rise_Å": 4.83, "kinetic_energy_along_the_normal_eV": 2.47, "binding_that_remains_eV": 0.13, "spare_eV": 2.33, "gained_by_changes_of_spin_state_eV": 0.03, "drift_of_the_total_energy_%_of_the_kick": 0.3}], "the_slowest_flight_that_left": {"about": "In r²SCAN, after the kick of 8.294 eV. The rise, the kinetic energy and the pull are along the normal, for the centre of mass of the kicked atoms with any ligands that hung on them, less any that have broken away. Their moment is that within the PAW spheres, which hold only part of it.", "columns": ["fs", "rise_Å", "kinetic_energy_eV", "the_cell's_potential_energy_eV", "pull_back_eV_per_Å", "moment_μB"], "rows": [[20.04, 0.56, 7.56, 0.5, 1.73, 0.0], [38.04, 1.04, 6.77, 1.3, 1.8, 0.0], [59.04, 1.56, 5.64, 2.37, 2.38, 0.0], [80.04, 2.03, 4.56, 3.04, 2.19, 0.21], [104.04, 2.51, 3.51, 4.38, 2.68, 0.34], [134.04, 3.01, 2.1, 5.83, 2.67, 0.61], [176.04, 3.51, 0.97, 6.67, 1.37, 1.51], [236.04, 4.02, 0.55, 7.21, 0.57, 1.6], [311.03, 4.51, 0.36, 6.99, 0.2, 1.62]], "hardest_pull_eV_per_Å": 2.97, "at_a_rise_of_Å": 2.78, "as_Pt_comes_clear": {"angle_from_the_normal_deg": 34, "kinetic_energy_of_its_sideways_motion_eV": 0.15, "kinetic_energy_of_the_slab_eV": 0.74, "largest_move_of_an_atom_of_the_slab_Å": 0.3}}, "least_energy_of_a_particle_that_could_give_the_kick": {"about": "By the kinematics of one elastic head-on collision, from the r²SCAN threshold. They hold only for one direct hit from behind the atom, as by an electron that has crossed a thin foil, and aren't thresholds for a plasma's ions.", "an_ion_eV": {"He": 103.0, "Ne": 23.8, "Ar": 14.3, "Kr": 9.61, "Xe": 8.4}, "an_electron_keV": 487.0}, "tests_of_the_method": {"The frozen removal energy in r²SCAN on a Γ-centred 3×3 mesh": {"eV": 7.01, "difference_eV": 0.04, "difference_%": 0.6}}, "structure": {"about": "In Å, with atoms counted from 0.", "cell": [[11.102, 0.0, 0.0], [-5.551, 9.615, 0.0], [0.0, 0.0, 22.0]], "symbols": ["Pt", "Pt", "Pt", "Pt", "Pt", "Pt", "Pt", "Pt", "Pt", "Pt", "Pt", "Pt", "Pt", "Pt", "Pt", "Pt", "Pt", "Pt", "Pt", "Pt", "Pt", "Pt", "Pt", "Pt", "Pt", "Pt", "Pt", "Pt", "Pt", "Pt", "Pt", "Pt", "Pt", "Pt", "Pt", "Pt", "Pt", "Pt", "Pt", "Pt", "Pt", "Pt", "Pt", "Pt", "Pt", "Pt", "Pt", "Pt", "Pt", "Pt", "Pt", "Pt", "Pt", "Pt", "Pt", "Pt", "Pt", "Pt", "Pt", "Pt", "Pt", "Pt", "Pt", "Pt", "O", "O", "O", "O"], "positions": [[-4.163, 8.814, 2.0], [0.0, 1.602, 2.0], [-1.388, 4.006, 2.0], [-2.776, 6.41, 2.0], [-1.388, 8.814, 2.0], [2.776, 1.602, 2.0], [1.388, 4.006, 2.0], [0.0, 6.41, 2.0], [1.388, 8.814, 2.0], [5.551, 1.602, 2.0], [4.163, 4.006, 2.0], [2.776, 6.41, 2.0], [4.163, 8.814, 2.0], [8.327, 1.602, 2.0], [6.939, 4.006, 2.0], [5.551, 6.41, 2.0], [-2.776, 8.012, 4.266], [1.388, 0.801, 4.266], [0.0, 3.205, 4.266], [-1.388, 5.609, 4.266], [0.0, 8.012, 4.266], [4.163, 0.801, 4.266], [2.776, 3.205, 4.266], [1.388, 5.609, 4.266], [2.776, 8.012, 4.266], [6.939, 0.801, 4.266], [5.551, 3.205, 4.266], [4.163, 5.609, 4.266], [5.551, 8.012, 4.266], [9.715, 0.801, 4.266], [8.327, 3.205, 4.266], [6.939, 5.609, 4.266], [-1.369, 7.202, 6.649], [2.797, -0.007, 6.521], [1.406, 2.394, 6.649], [0.021, 4.801, 6.521], [1.406, 7.198, 6.521], [5.559, -0.004, 6.526], [4.181, 2.39, 6.521], [2.783, 4.804, 6.526], [4.182, 7.201, 6.648], [8.348, -0.007, 6.521], [6.957, 2.394, 6.649], [5.573, 4.801, 6.521], [6.957, 7.198, 6.521], [11.11, -0.004, 6.526], [9.732, 2.39, 6.521], [8.334, 4.804, 6.526], [-0.04, 6.436, 8.9], [-1.377, 8.747, 8.915], [2.735, 1.628, 8.9], [1.398, 3.939, 8.915], [2.841, 6.437, 8.915], [1.405, 8.806, 8.768], [5.616, 1.629, 8.915], [4.18, 3.998, 8.767], [5.511, 6.436, 8.9], [4.174, 8.746, 8.915], [8.286, 1.628, 8.9], [6.95, 3.939, 8.915], [-2.71, 6.437, 8.915], [-4.147, 8.806, 8.768], [0.065, 1.629, 8.915], [-1.371, 3.999, 8.768], [1.399, 5.604, 10.056], [4.174, 0.797, 10.056], [6.95, 5.604, 10.056], [9.725, 0.797, 10.056]], "held_atoms": [0, 1, 2, 3, 4, 5, 6, 7, 8, 9, 10, 11, 12, 13, 14, 15, 16, 17, 18, 19, 20, 21, 22, 23, 24, 25, 26, 27, 28, 29, 30, 31], "kicked_atoms": [48], "direction_of_the_kick": [0, 0, 1], "moves_of_over_0.2_Å_by_the_end_of_the_trial_at_8.294_eV": {"Pt 48": [0.4, -0.23, 4.64], "Pt 51": [-0.13, 0.02, 0.27], "Pt 52": [-0.08, 0.1, 0.27], "O 64": [-0.2, 0.11, -0.11]}}, "run_times": ["r²SCAN relaxation in VASP (68 atoms): 1,677 s on 32 vCPUs (AMD EPYC).", "single point in VASP (r²SCAN), 6 runs (66 to 68 atoms): 318 to 2,086 s each on 32 vCPUs (AMD EPYC, Intel Xeon).", "single points of a free atom or molecule in VASP, in several spin states (r²SCAN), 2 runs (1 to 2 atoms): 84 to 563 s each on 16 vCPUs (AMD EPYC).", "a leg of a r²SCAN trajectory in VASP, 21 runs (68 atoms): 4,103 to 10,206 s each on 32 vCPUs (AMD EPYC, Intel Xeon).", "single points in VASP (r²SCAN, r²SCAN+rVV10, PBEsol, RPBE), 2 runs (67 to 68 atoms): 622 to 923 s each on 32 vCPUs (AMD EPYC, Intel Xeon).", "single points of a free atom or molecule in VASP, in several spin states (r²SCAN, r²SCAN+rVV10, PBEsol, RPBE) (1 atoms): 856 s on 16 vCPUs (AMD EPYC).", "r²SCAN single point in VASP, with Bader's charges by critic2 (68 atoms): 404 s on 32 vCPUs (Intel Xeon)."]}